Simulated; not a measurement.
{"formula": "La2PdPt3Sb4", "space_group": "P-4m2", "property": "electric field gradients and quadrupole couplings", "method": {"name": "r²SCAN", "program": "our DFT code", "known_error": "These runs use's own PAW data, which differ from the ground state's."}, "notes": ["The gradients are for atoms at rest. Vzz is the tensor's principal value of largest size. A coupling is the size of eQVzz/h, for the isotope's tabulated quadrupole moment Q (Stone, IAEA, INDC(NDS)-0833, 2021). A site's number counts its element's sites in the structure's order.", "Spin–orbit coupling is left out, which can move the gradients at and beside Pt and Sb. In our tests it moved some heavy elements' by next to nothing, and Bi's in Bi₂Se₃ by over half."], "caution": "Some of these results are doubtful; see the notes after them.", "structure": {"cell": {"a": 4.697, "c": 10.434}, "sites": [["La", "2g", 0, 0.5, 0.239], ["Pd", "1a", 0, 0, 0], ["Pt", "1b", 0.5, 0.5, 0], ["Pt", "2g", 0, 0.5, 0.6228], ["Sb", "1c", 0.5, 0.5, 0.5], ["Sb", "1d", 0, 0, 0.5], ["Sb", "2g", 0, 0.5, 0.873]], "relaxed_in": "r²SCAN", "starting_structure": "a calculated one from the Alexandria database"}, "values": {"sites": {"La": {"Vzz_1e21_V_per_m2": -0.83, "asymmetry": 0.94, "isotope": "139La", "quadrupole_coupling_size_MHz": 4.12, "highest_NQR_line_MHz": 0.798}, "Pd": {"Vzz_1e21_V_per_m2": -2.3, "asymmetry": 0.0, "isotope": "105Pd", "quadrupole_coupling_size_MHz": 36.7, "highest_NQR_line_MHz": 11.0}, "Pt1": {"Vzz_1e21_V_per_m2": -7.94, "asymmetry": 0.0, "Vzz_axis": "along c"}, "Pt2": {"Vzz_1e21_V_per_m2": -4.95, "asymmetry": 0.1, "Vzz_axis": "along c (towards a neighbouring Sb)"}, "Sb1": {"Vzz_1e21_V_per_m2": -13.4, "asymmetry": 0.0, "isotope": "121Sb", "quadrupole_coupling_size_MHz": 176, "highest_NQR_line_MHz": 52.7}, "Sb2": {"Vzz_1e21_V_per_m2": -13.5, "asymmetry": 0.0, "isotope": "121Sb", "quadrupole_coupling_size_MHz": 177, "highest_NQR_line_MHz": 53.2}, "Sb3": {"Vzz_1e21_V_per_m2": -3.95, "asymmetry": 0.2, "isotope": "121Sb", "quadrupole_coupling_size_MHz": 51.8, "highest_NQR_line_MHz": 15.4}}}, "ground_state": {"method": "r²SCAN", "program": "our DFT code", "energy_above_hull_meV_per_atom": 13, "magnetic_order": "none"}, "notes_on_the_results": {"notes": ["By Löwdin's projections in our DFT code, Pt1's d orbitals hold 9.13 electrons, and dxy + dx²−y² − (dxz + dyz)/2 − dz² is +0.04, with z along the axis of Vzz; Pt2's d orbitals hold 9.07 electrons, and dxy + dx²−y² − (dxz + dyz)/2 − dz² is −0.01, with z along the axis of Vzz. These counts move charge from anions to cations, so they compare only between sites with like neighbours, and to about 0.03 electron. A positive imbalance makes Vzz more positive, but uneven p orbitals, which aren't counted, often outweigh it.", "The gradient at Pd, Pt1 and Pt2 is what is left of large parts that cancel. In our repeats of gradients over 0.3 × 10²¹ V/m² that passed our other checks, our DFT code's and VASP's sizes differed by over a quarter at 3 of 36 sites of Pd.", "At La, Pd, Sb1, Sb2 and Sb3, a coarser mesh of k-points may change the gradient by up to a quarter, or by 0.04 × 10²¹ V/m² where it is small.", "We haven't compared a gradient at Pt1 and Pt2 with measurement, so the known error doesn't cover it.", "Where the asymmetry is near 1, Vzz's sign and axis say little."]}, "run_times": {"this_property": ["Our DFT code, r²SCAN single point with electric field gradients (10 atoms, 1,690 k-points): 2.2 min on 4 vCPUs (Intel Xeon).", "Our DFT code, r²SCAN single point with electric field gradients on a coarser k-mesh as a check (10 atoms, 784 k-points): 1.7 min on 4 vCPUs (Intel Xeon).", "Our DFT code, r²SCAN single point (10 atoms, 384 k-points): 39 s on 4 vCPUs (AMD EPYC).", "Together these used 18 vCPU-minutes."]}}